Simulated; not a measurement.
{"material": "Ge/Si₀.₅₃₁₂₅Ge₀.₃₄₃₇₅Sn₀.₁₂₅ on Ge(110)", "family": "junctions of silicon, germanium and tin", "design": {"substrate": "Ge", "face": "110", "first": "Ge", "second": "Si0.53125Ge0.34375Sn0.125"}, "junction": "Ge/Si₀.₅₃₁₂₅Ge₀.₃₄₃₇₅Sn₀.₁₂₅ on Ge(110)", "substrate": "Ge", "face": "110", "method": "VASP. Each layer is strained to the substrate's lattice and relaxed in r²SCAN+rVV10. Its band edges are HSE06's, plus the shift that spin–orbit coupling gives the valence edge in r²SCAN. A superlattice of the two, relaxed in r²SCAN, lines them up. An alloy's conduction edge is the centre of its lowest unfolded valley. Its valence edge comes from the centre of its cell's three top levels, split again by the standard three-band formula, with its parents' calculated splitting under this strain and the cell's own strength of spin–orbit coupling.", "check_against_measurements": {"summary": "Against 19 measured junctions on (001), the barrier for holes missed by 0.10 eV on average, which passed narrowly. Most were measured by only one laboratory each, 17 have pure silicon as one side, and only three differ in tin, by up to 10%. The four barriers for electrons all join silicon to alloys with at most 35% germanium, so those in germanium-rich or tin alloys are unchecked, as are junctions of germanium with its tin alloys, the (110) face and the gaps.", "properties": {"barrier for holes": {"bar": "met", "least_change_taken_as_resolved": "0.2 eV"}, "barrier for electrons": {"bar": "missed, with only four measured junctions against the six needed, though those were 0.05 eV off on average", "least_change_taken_as_resolved": "0.2 eV"}}}, "limits": "The atoms are at rest and the interfaces abrupt. Each layer is taken as coherent and uniform, whether or not it could be grown so. This method's gaps are mostly too small, by up to about 0.3 eV in cubic III–V compounds, 0.5 in cubic II–VI ones and 0.9 in ZnO, so it can close a narrow gap that is really open. Against the centre of the top levels in cells of 256 atoms, in r²SCAN without spin–orbit coupling, an alloy's valence edge was mostly within 0.04 eV, but up to 0.12 too low in alloys of very unlike anions, whose highest, partly localised level lay up to 0.18 above it. The small cell also mixes the valleys, so the conduction edge can lie 0.3 eV above the cell's lowest level, and is then uncertain by about 0.1.", "definition": "A barrier is the step in energy that a carrier meets in passing from the first layer into the second, as the mean of the superlattice's two interfaces. For electrons it is the second layer's conduction edge less the first's, and for holes the first layer's valence edge less the second's.", "barriers_eV": {"HSE06": {"electrons": -0.17, "holes": 0.223}, "HSE06 with spin–orbit coupling": {"electrons": -0.17, "holes": 0.24}}, "alignment_as_calculated": "of type II, with electrons in the second layer and holes in the first, whose edges lie 0.55 eV apart, though its smaller barrier is near enough to zero for the method's error to change the type", "first_layer": {"material": "Ge", "cell": "four atoms", "unstrained_a_by_Vegards_law_A": 5.65, "mean_strain_in_plane_percent": 0.0, "strain_along_growth_axis_percent": -0.0, "mean_tensile_stress_in_plane_GPa": -0.1, "mean_bond_lengths_A": {"Ge–Ge": 2.447}, "band_gap_eV": {"HSE06": 0.812, "HSE06 with spin–orbit coupling": 0.716}, "HSE06_valleys_above_conduction_edge_eV": {"L": [-0.0, -0.0, 0.0, 0.0], "Γ": [0.09], "Δ": [0.24, 0.24, 0.24], "X": [0.44, 0.44, 0.44]}, "r2SCAN_splitting_of_top_two_valence_bands_eV": 0.0, "structure_before_relaxing": {"cell_A": [[3.995, 0.0, 0.0], [0.0, 5.65, 0.0], [0.0, 0.0, 3.995]], "symbols": ["Ge", "Ge", "Ge", "Ge"], "positions_A": [[0.0, 0.0, 0.999], [0.0, 1.412, 2.996], [1.998, 2.825, 2.996], [1.998, 4.238, 0.999]]}, "structure_after_relaxing": {"cell_A": [[3.995, 0.0, 0.0], [0.0, 5.65, 0.0], [0.0, 0.0, 3.995]], "symbols": ["Ge", "Ge", "Ge", "Ge"], "positions_A": [[0.0, 0.0, 0.999], [0.0, 1.412, 2.996], [1.998, 2.825, 2.996], [1.998, 4.238, 0.999]]}}, "second_layer": {"material": "Si0.53125Ge0.34375Sn0.125", "cell": "one special quasirandom structure of 32 atoms", "unstrained_a_by_Vegards_law_A": 5.644, "mean_strain_in_plane_percent": 0.11, "strain_along_growth_axis_percent": -0.16, "mean_tensile_stress_in_plane_GPa": 0.5, "mean_bond_lengths_A": {"Ge–Ge": 2.459, "Ge–Sn": 2.582, "Si–Ge": 2.421, "Si–Si": 2.376, "Si–Sn": 2.543, "Sn–Sn": 2.702}, "band_gap_eV": {"HSE06": 0.865, "HSE06 with spin–orbit coupling": 0.786}, "HSE06_valleys_above_conduction_edge_eV": {"Δ": [0.09, 0.1, 0.0], "X": [0.17, 0.18, 0.05], "L": [0.36, 0.33, 0.36, 0.38], "Γ": [1.1]}, "splitting_of_top_two_valence_bands_from_its_parents_under_this_strain_eV": 0.009, "small_cells_own_highest_level_above_the_valence_edge_eV": 0.049, "structure_before_relaxing": {"cell_A": [[7.99, 0.0, 0.0], [0.0, 11.3, 0.0], [0.0, 0.0, 7.977]], "symbols": ["Ge", "Ge", "Ge", "Si", "Sn", "Ge", "Sn", "Si", "Si", "Ge", "Si", "Ge", "Si", "Ge", "Sn", "Si", "Ge", "Si", "Si", "Ge", "Ge", "Si", "Ge", "Si", "Si", "Si", "Si", "Si", "Si", "Si", "Si", "Sn"], "positions_A": [[0.0, 0.0, 0.997], [0.0, 1.412, 2.991], [1.998, 2.825, 2.991], [1.998, 4.238, 0.997], [0.0, 0.0, 4.985], [0.0, 1.412, 6.98], [1.998, 2.825, 6.98], [1.998, 4.238, 4.985], [0.0, 5.65, 0.997], [0.0, 7.062, 2.991], [1.998, 8.475, 2.991], [1.998, 9.888, 0.997], [0.0, 5.65, 4.985], [0.0, 7.062, 6.98], [1.998, 8.475, 6.98], [1.998, 9.888, 4.985], [3.995, 0.0, 0.997], [3.995, 1.412, 2.991], [5.993, 2.825, 2.991], [5.993, 4.238, 0.997], [3.995, 0.0, 4.985], [3.995, 1.412, 6.98], [5.993, 2.825, 6.98], [5.993, 4.238, 4.985], [3.995, 5.65, 0.997], [3.995, 7.062, 2.991], [5.993, 8.475, 2.991], [5.993, 9.888, 0.997], [3.995, 5.65, 4.985], [3.995, 7.062, 6.98], [5.993, 8.475, 6.98], [5.993, 9.888, 4.985]]}, "structure_after_relaxing": {"cell_A": [[7.99, 0.0, 0.0], [0.0, 11.3, 0.0], [0.0, 0.0, 7.969]], "symbols": ["Ge", "Ge", "Ge", "Si", "Sn", "Ge", "Sn", "Si", "Si", "Ge", "Si", "Ge", "Si", "Ge", "Sn", "Si", "Ge", "Si", "Si", "Ge", "Ge", "Si", "Ge", "Si", "Si", "Si", "Si", "Si", "Si", "Si", "Si", "Sn"], "positions_A": [[-0.072, -0.033, 1.05], [-0.036, 1.574, 2.896], [2.042, 2.919, 2.954], [2.018, 4.388, 1.085], [0.073, 0.034, 4.943], [-0.083, 1.434, 7.081], [2.032, 2.906, 7.004], [2.008, 4.366, 4.892], [0.006, 5.616, 1.035], [0.008, 7.06, 2.976], [2.055, 8.444, 2.99], [2.011, 9.945, 1.109], [-0.038, 5.615, 4.941], [-0.089, 6.929, 6.986], [2.041, 8.441, 6.956], [2.121, 9.875, 4.848], [4.061, 0.018, 1.03], [4.028, 1.495, 2.97], [5.948, 2.878, 3.0], [5.956, 4.268, 1.042], [3.944, 0.096, 4.934], [4.061, 1.363, 6.979], [5.94, 2.863, 6.958], [5.976, 4.247, 4.933], [3.979, 5.664, 1.031], [4.0, 7.036, 2.956], [5.954, 8.344, 2.864], [5.971, 9.798, 1.021], [4.031, 5.663, 4.943], [4.088, 6.909, 7.002], [5.951, 8.326, 7.113], [5.897, 9.72, 4.981]]}}, "superlattice_before_relaxing": {"cell_A": [[7.99, 0.0, 0.0], [0.0, 11.3, 0.0], [0.0, 0.0, 31.919]], "symbols": ["Ge", "Ge", "Ge", "Ge", "Ge", "Ge", "Ge", "Ge", "Ge", "Ge", "Ge", "Ge", "Ge", "Ge", "Ge", "Ge", "Ge", "Ge", "Ge", "Ge", "Ge", "Ge", "Ge", "Ge", "Ge", "Ge", "Ge", "Ge", "Ge", "Ge", "Ge", "Ge", "Ge", "Ge", "Ge", "Ge", "Ge", "Ge", "Ge", "Ge", "Ge", "Ge", "Ge", "Ge", "Ge", "Ge", "Ge", "Ge", "Ge", "Ge", "Ge", "Ge", "Ge", "Ge", "Ge", "Ge", "Ge", "Ge", "Ge", "Ge", "Ge", "Ge", "Ge", "Ge", "Ge", "Ge", "Ge", "Si", "Sn", "Ge", "Sn", "Si", "Si", "Ge", "Si", "Ge", "Si", "Ge", "Sn", "Si", "Ge", "Si", "Si", "Ge", "Ge", "Si", "Ge", "Si", "Si", "Si", "Si", "Si", "Si", "Si", "Si", "Sn", "Ge", "Ge", "Ge", "Si", "Sn", "Ge", "Sn", "Si", "Si", "Ge", "Si", "Ge", "Si", "Ge", "Sn", "Si", "Ge", "Si", "Si", "Ge", "Ge", "Si", "Ge", "Si", "Si", "Si", "Si", "Si", "Si", "Si", "Si", "Sn"], "positions_A": [[7.99, 0.0, 0.999], [7.99, 1.412, 2.996], [1.998, 2.825, 2.996], [1.998, 4.238, 0.999], [7.99, 0.0, 4.994], [7.99, 1.412, 6.992], [1.998, 2.825, 6.992], [1.998, 4.238, 4.994], [7.99, 0.0, 8.989], [7.99, 1.412, 10.987], [1.998, 2.825, 10.987], [1.998, 4.238, 8.989], [7.99, 0.0, 12.984], [7.99, 1.412, 14.982], [1.998, 2.825, 14.982], [1.998, 4.238, 12.984], [7.99, 5.65, 0.999], [7.99, 7.062, 2.996], [1.998, 8.475, 2.996], [1.998, 9.888, 0.999], [7.99, 5.65, 4.994], [7.99, 7.062, 6.992], [1.998, 8.475, 6.992], [1.998, 9.888, 4.994], [7.99, 5.65, 8.989], [7.99, 7.062, 10.987], [1.998, 8.475, 10.987], [1.998, 9.888, 8.989], [7.99, 5.65, 12.984], [7.99, 7.062, 14.982], [1.998, 8.475, 14.982], [1.998, 9.888, 12.984], [3.995, 0.0, 0.999], [3.995, 1.412, 2.996], [5.993, 2.825, 2.996], [5.993, 4.238, 0.999], [3.995, 0.0, 4.994], [3.995, 1.412, 6.992], [5.993, 2.825, 6.992], [5.993, 4.238, 4.994], [3.995, 0.0, 8.989], [3.995, 1.412, 10.987], [5.993, 2.825, 10.987], [5.993, 4.238, 8.989], [3.995, 0.0, 12.984], [3.995, 1.412, 14.982], [5.993, 2.825, 14.982], [5.993, 4.238, 12.984], [3.995, 5.65, 0.999], [3.995, 7.062, 2.996], [5.993, 8.475, 2.996], [5.993, 9.888, 0.999], [3.995, 5.65, 4.994], [3.995, 7.062, 6.992], [5.993, 8.475, 6.992], [5.993, 9.888, 4.994], [3.995, 5.65, 8.989], [3.995, 7.062, 10.987], [5.993, 8.475, 10.987], [5.993, 9.888, 8.989], [3.995, 5.65, 12.984], [3.995, 7.062, 14.982], [5.993, 8.475, 14.982], [5.993, 9.888, 12.984], [7.919, 11.267, 17.03], [7.955, 1.574, 18.877], [2.042, 2.919, 18.935], [2.018, 4.388, 17.066], [0.073, 0.034, 20.924], [7.908, 1.434, 23.062], [2.032, 2.906, 22.985], [2.008, 4.366, 20.872], [0.006, 5.616, 17.015], [0.008, 7.06, 18.957], [2.055, 8.444, 18.971], [2.011, 9.945, 17.09], [7.952, 5.615, 20.922], [7.902, 6.929, 22.967], [2.041, 8.441, 22.936], [2.121, 9.875, 20.829], [4.061, 0.018, 17.011], [4.028, 1.495, 18.951], [5.948, 2.878, 18.98], [5.956, 4.268, 17.023], [3.944, 0.096, 20.915], [4.061, 1.363, 22.96], [5.94, 2.863, 22.938], [5.976, 4.247, 20.913], [3.979, 5.664, 17.012], [4.0, 7.036, 18.937], [5.954, 8.344, 18.845], [5.971, 9.798, 17.002], [4.031, 5.663, 20.924], [4.088, 6.909, 22.983], [5.951, 8.326, 23.094], [5.897, 9.72, 20.961], [7.919, 11.267, 25.0], [7.955, 1.574, 26.846], [2.042, 2.919, 26.904], [2.018, 4.388, 25.035], [0.073, 0.034, 28.893], [7.908, 1.434, 31.031], [2.032, 2.906, 30.954], [2.008, 4.366, 28.841], [0.006, 5.616, 24.985], [0.008, 7.06, 26.926], [2.055, 8.444, 26.94], [2.011, 9.945, 25.059], [7.952, 5.615, 28.891], [7.902, 6.929, 30.936], [2.041, 8.441, 30.906], [2.121, 9.875, 28.798], [4.061, 0.018, 24.98], [4.028, 1.495, 26.92], [5.948, 2.878, 26.95], [5.956, 4.268, 24.992], [3.944, 0.096, 28.884], [4.061, 1.363, 30.929], [5.94, 2.863, 30.907], [5.976, 4.247, 28.882], [3.979, 5.664, 24.981], [4.0, 7.036, 26.906], [5.954, 8.344, 26.814], [5.971, 9.798, 24.971], [4.031, 5.663, 28.893], [4.088, 6.909, 30.952], [5.951, 8.326, 31.063], [5.897, 9.72, 28.931]]}, "superlattice_after_relaxing": {"cell_A": [[7.99, 0.0, 0.0], [0.0, 11.3, 0.0], [0.0, 0.0, 31.919]], "symbols": ["Ge", "Ge", "Ge", "Ge", "Ge", "Ge", "Ge", "Ge", "Ge", "Ge", "Ge", "Ge", "Ge", "Ge", "Ge", "Ge", "Ge", "Ge", "Ge", "Ge", "Ge", "Ge", "Ge", "Ge", "Ge", "Ge", "Ge", "Ge", "Ge", "Ge", "Ge", "Ge", "Ge", "Ge", "Ge", "Ge", "Ge", "Ge", "Ge", "Ge", "Ge", "Ge", "Ge", "Ge", "Ge", "Ge", "Ge", "Ge", "Ge", "Ge", "Ge", "Ge", "Ge", "Ge", "Ge", "Ge", "Ge", "Ge", "Ge", "Ge", "Ge", "Ge", "Ge", "Ge", "Ge", "Ge", "Ge", "Si", "Sn", "Ge", "Sn", "Si", "Si", "Ge", "Si", "Ge", "Si", "Ge", "Sn", "Si", "Ge", "Si", "Si", "Ge", "Ge", "Si", "Ge", "Si", "Si", "Si", "Si", "Si", "Si", "Si", "Si", "Sn", "Ge", "Ge", "Ge", "Si", "Sn", "Ge", "Sn", "Si", "Si", "Ge", "Si", "Ge", "Si", "Ge", "Sn", "Si", "Ge", "Si", "Si", "Ge", "Ge", "Si", "Ge", "Si", "Si", "Si", "Si", "Si", "Si", "Si", "Si", "Sn"], "positions_A": [[7.941, -0.017, 1.042], [7.968, 1.394, 3.039], [1.992, 2.799, 3.044], [2.006, 4.315, 1.144], [7.989, 0.007, 5.045], [7.985, 1.428, 7.031], [1.993, 2.838, 7.04], [1.992, 4.226, 5.032], [7.984, 0.009, 9.02], [7.988, 1.426, 11.011], [1.996, 2.838, 11.026], [1.995, 4.25, 9.033], [7.989, 0.016, 13.002], [7.988, 1.408, 15.005], [1.998, 2.838, 15.034], [1.996, 4.243, 13.028], [7.957, 5.632, 1.017], [7.972, 7.082, 2.998], [1.991, 8.496, 3.021], [2.0, 9.951, 1.054], [7.993, 5.659, 5.001], [7.987, 7.064, 7.015], [1.993, 8.478, 7.031], [1.989, 9.886, 5.034], [7.986, 5.66, 9.024], [7.989, 7.072, 11.028], [1.996, 8.487, 11.024], [1.994, 9.897, 9.024], [7.99, 5.667, 13.036], [7.988, 7.062, 15.059], [1.998, 8.488, 15.02], [1.994, 9.898, 13.022], [4.031, 0.01, 0.954], [4.007, 1.399, 2.99], [5.988, 2.817, 3.023], [5.97, 4.196, 1.007], [3.985, 0.004, 5.01], [3.99, 1.424, 7.012], [5.987, 2.842, 7.014], [5.987, 4.253, 5.007], [3.993, 0.011, 9.017], [3.993, 1.421, 11.024], [5.99, 2.837, 11.023], [5.987, 4.247, 9.021], [3.995, 0.011, 13.029], [4.002, 1.418, 15.038], [5.997, 2.843, 15.033], [5.993, 4.248, 13.026], [4.018, 5.658, 1.027], [4.002, 7.093, 3.011], [5.987, 8.5, 3.052], [5.976, 9.8, 0.989], [3.981, 5.657, 5.002], [3.988, 7.062, 7.015], [5.986, 8.476, 7.027], [5.989, 9.906, 5.043], [3.992, 5.662, 9.025], [3.992, 7.071, 11.03], [5.989, 8.484, 11.027], [5.988, 9.891, 9.025], [3.995, 5.664, 13.037], [4.0, 7.077, 15.047], [5.996, 8.509, 15.039], [5.995, 9.896, 13.022], [7.964, 11.279, 16.992], [7.971, 1.591, 18.835], [2.048, 2.938, 18.89], [2.014, 4.306, 16.931], [0.071, 0.026, 20.872], [7.91, 1.419, 23.024], [2.036, 2.892, 22.936], [2.013, 4.375, 20.833], [0.04, 5.629, 16.994], [0.024, 7.041, 18.95], [2.061, 8.421, 18.946], [2.012, 9.879, 17.034], [7.952, 5.607, 20.909], [7.904, 6.927, 22.941], [2.044, 8.439, 22.895], [2.128, 9.876, 20.786], [4.028, 0.007, 17.054], [4.019, 1.505, 18.953], [5.951, 2.889, 18.953], [5.978, 4.309, 17.012], [3.956, 0.091, 20.899], [4.067, 1.352, 22.94], [5.944, 2.851, 22.912], [5.981, 4.236, 20.896], [3.957, 5.654, 16.984], [3.994, 7.007, 18.92], [5.958, 8.32, 18.784], [5.986, 9.876, 17.013], [4.042, 5.657, 20.91], [4.092, 6.907, 22.956], [5.954, 8.324, 23.059], [5.899, 9.698, 20.909], [7.923, 11.258, 24.972], [7.956, 1.559, 26.829], [2.044, 2.906, 26.867], [2.021, 4.373, 24.993], [0.077, 0.02, 28.888], [7.912, 1.446, 31.021], [2.035, 2.906, 30.912], [2.011, 4.363, 28.798], [0.012, 5.607, 24.948], [0.01, 7.051, 26.882], [2.057, 8.435, 26.904], [2.015, 9.934, 25.024], [7.954, 5.6, 28.836], [7.903, 6.928, 30.858], [2.045, 8.426, 30.868], [2.127, 9.865, 28.763], [4.064, 0.008, 24.952], [4.031, 1.486, 26.882], [5.95, 2.867, 26.911], [5.962, 4.261, 24.959], [3.946, 0.087, 28.838], [4.055, 1.361, 30.873], [5.936, 2.849, 30.853], [5.977, 4.238, 28.835], [3.981, 5.654, 24.946], [4.002, 7.03, 26.864], [5.957, 8.336, 26.775], [5.975, 9.792, 24.935], [4.033, 5.652, 28.838], [4.085, 6.89, 30.888], [5.947, 8.289, 31.008], [5.896, 9.711, 28.894]]}, "run_times": ["r²SCAN+rVV10 relaxation of a strained layer in VASP, 2 runs (4 to 32 atoms): 65 to 1,634 s each on 16 vCPUs (Intel Xeon).", "r²SCAN and HSE06 levels of a strained layer in VASP, 2 runs (4 to 32 atoms): 246 to 1,906 s each on 16 vCPUs (AMD EPYC, Intel Xeon).", "r²SCAN levels of a strained layer, without and with spin–orbit coupling, in VASP, 2 runs (4 to 32 atoms): 62 to 445 s each on 16 vCPUs (AMD EPYC, Intel Xeon).", "r²SCAN relaxation of the superlattice in VASP, 2 runs (128 atoms): 2,501 to 4,329 s each on 60 vCPUs (Intel Xeon)."]}